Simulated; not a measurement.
{"formula": "Ti3BTe", "space_group": "P2_1/m", "property": "Bader charges", "method": {"name": "r²SCAN, with Bader's analysis of the density", "program": "our DFT code", "known_error": "In our tests on over 100 crystals, our DFT code's and VASP's mean charges of an element differed by 0.01 e in the median, and by about 0.3 e at most, in perchlorates, where our DFT code's match a calculation with all the electrons."}, "notes": ["Sites are numbered by element in the order of the structure's list, and are given only where an element's atoms differ by 0.05 e or more.", "A Bader charge is not an oxidation state: in a salt it's usually smaller, and in an alloy it also counts how the atoms share the space.", "Our own script averages the atoms' charges, and gives any maximum of the density on a bond between two like atoms of a non-metal or metalloid to those atoms.", "Electrons between the atoms, as in an electride, count as an atom's unless the density has a maximum there.", "The values leave out spin–orbit coupling."], "structure": {"cell": {"a": 7.003, "b": 3.342, "c": 7.144, "beta": 113.67}, "sites": [["Ti", "2e", 0.017, 0.25, 0.2232], ["Ti", "2e", 0.3266, 0.25, 0.9113], ["Ti", "2e", 0.6938, 0.25, 0.4154], ["B", "2e", 0.0576, 0.25, 0.5654], ["Te", "2e", 0.6656, 0.25, 0.7887]], "relaxed_in": "r²SCAN", "starting_structure": "a calculated one from the Alexandria database"}, "values": {"mean_charges_e": {"Ti": 0.96, "B": -1.39, "Te": -1.5}, "charges_of_unlike_sites_e": {"Ti1": 1.07, "Ti2": 0.69, "Ti3": 1.14}, "mean_basin_volumes_Å3": {"Ti": 12.1, "B": 12.4, "Te": 27.9}}, "ground_state": {"method": "r²SCAN", "program": "our DFT code", "energy_above_hull_meV_per_atom": 87, "magnetic_order": "none"}, "run_times": {"this_property": ["Our DFT code, r²SCAN single point with Bader charges (10 atoms, 616 k-points): 19 s on 16 vCPUs (Intel Xeon)."]}}